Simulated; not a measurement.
{"formula": "Rb3AuCl6", "space_group": "P2_1/c", "property": "Mössbauer parameters", "of": {"nucleus": "197Au"}, "method": {"name": "r²SCAN+rVV10", "program": "dft", "known_error": "Those of linear gold(I) were 11 to 38% too small, and those of square-planar gold(III) up to 1.9 mm/s off, most of all where the measured one is near zero."}, "notes": ["Spin–orbit coupling is left out, which can move the gradients at and beside Au. In our tests it moved some heavy elements' by next to nothing, and Bi's in Bi₂Se₃ by over half.", "The remaining notes are on the crystal's structure and ground state.", "In our tests on compounds of Rh, Ir, Pd, Pt or Au with oxygen or a halogen, the gap in r²SCAN+rVV10 was typically 30 to 50% narrower than HSE06's, which may itself be too wide."], "caution": "The crystal's structure or ground state is in some doubt; see the notes after the results.", "values": {"sites": {"Au": {"isomer_shift_mm_per_s": null, "quadrupole_splitting_mm_per_s": -0.41, "Vzz_1e21_V_per_m2": -3.86, "asymmetry": 0.25, "Vzz_axis": "at 86° to its shortest bond (to Cl)"}}}, "structure": {"cell": {"a": 4.186, "b": 9.055, "c": 15.835, "beta": 91.07}, "sites": [["Rb", "2a", 0, 0, 0], ["Rb", "4e", -0.004, 0.2327, 0.7274], ["Au", "2d", 0.5, 0, 0.5], ["Cl", "4e", 0.1435, 0.0833, 0.3979], ["Cl", "4e", 0.4997, 0.5193, 0.671], ["Cl", "4e", 0.5052, 0.7293, 0.9364]], "relaxed_in": "r²SCAN+rVV10", "starting_structure": "a calculated one from the Alexandria database"}, "ground_state": {"method": "r²SCAN+rVV10", "program": "dft", "energy_above_hull_meV_per_atom": 19, "magnetic_order": "none"}, "notes_on_the_results": {"notes": ["The parameters are for atoms at rest. Velocities are for the γ ray of 77.3 keV. The splitting has the sign of eQVzz, for the ground level's tabulated quadrupole moment Q of +547 mb (Stone, IAEA, INDC(NDS)-0833, 2021).", "At Au the isomer shift comes out as +0.11 mm/s.", "By Löwdin's projections in the DFT code, Au's d orbitals hold 9.25 electrons, and dxy + dx²−y² − (dxz + dyz)/2 − dz² is −0.59, with z along the axis of Vzz. These counts move charge from anions to cations, so they compare only between sites with like neighbours, and to about 0.03 electron. A positive imbalance makes Vzz more positive, but uneven p orbitals, which aren't counted, often outweigh it.", "The isomer shift is against a source in Pt, from the density at the nucleus by a straight line that is fitted to the measured shifts of 12 sites. It misses those by nearly a fifth of their range, so the shift isn't given as a value.", "The remaining notes are on the crystal's structure and ground state.", "The crystal's relaxation moved far from the starting structure."]}, "run_times": {"this_property": ["r²SCAN+rVV10 single point with electric field gradients (20 atoms, 64 k-points): 71 s on 4 vCPUs (Intel Xeon).", "r²SCAN+rVV10 single point (20 atoms, 64 k-points): 31 s on 16 vCPUs (Intel Xeon).", "Together these used 13 vCPU-minutes."]}}